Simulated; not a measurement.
{"formula": "Lu4Al2O9", "space_group": "P2_1/c", "property": "band gap under pressure", "method": {"name": "r²SCAN, from cells of slightly less and more volume with the shape and atoms relaxed, at 0 K", "program": "dft", "known_error": "In our tests of r²SCAN on nine mostly stiff crystals without moments, the gap's dE/d ln V was on average 1.0 eV from the measured one and its dE/dP 7 meV per GPa, though a soft crystal's error per GPa can be many times that."}, "notes": ["The remaining notes are on the crystal's structure and ground state.", "The gap in r²SCAN is typically 20 to 30% too narrow, by our tests."], "values": {"gap_slope_with_pressure_meV_per_GPa": 18.7, "gap_slope_with_log_volume_eV": -2.83, "least_direct_gap_slope_with_log_volume_eV": -2.83, "hydrostatic_bulk_modulus_GPa": 151}, "structure": {"cell": {"a": 7.185, "b": 10.267, "c": 11.034, "beta": 107.99}, "sites": [["Lu", "4e", 0.0216, 0.1012, 0.3037], ["Lu", "4e", 0.1598, 0.6208, 0.5816], ["Lu", "4e", 0.343, 0.1283, 0.9418], ["Lu", "4e", 0.4783, 0.6151, 0.2163], ["Al", "4e", 0.2147, 0.1728, 0.6272], ["Al", "4e", 0.3447, 0.67, 0.8895], ["O", "4e", 0.0706, 0.2333, 0.4812], ["O", "4e", 0.0781, 0.5079, 0.3924], ["O", "4e", 0.2043, 0.748, 0.2531], ["O", "4e", 0.2109, 0.0068, 0.6499], ["O", "4e", 0.2307, 0.2466, 0.2707], ["O", "4e", 0.3096, 0.5059, 0.849], ["O", "4e", 0.364, 0.7327, 0.0404], ["O", "4e", 0.4338, 0.2382, 0.6159], ["O", "4e", 0.437, 0.5071, 0.6102]], "relaxed_in": "r²SCAN", "starting_structure": "a calculated one from the Materials Project"}, "ground_state": {"method": "r²SCAN", "program": "dft", "energy_above_hull_meV_per_atom": 41, "band_gap_eV": 4.59, "magnetic_order": "none"}, "notes_on_the_results": {"notes": ["With 2% less and more volume (steps of 0.02 in ln V), and the shape and atoms relaxed, the pressure changes by +3.12 and −2.92 GPa, which is a bulk modulus of 151 GPa. Each 1% of volume changes a by 0.37%, b by 0.30% and c by 0.35%, and the angles too.", "The r²SCAN gap changes by +54 meV when squeezed and by −59 meV when stretched, so dE/d ln V is −2.83 eV and dE/dP is 18.7 meV per GPa.", "The gap stays direct, so the least direct gap has nearly the same slope."]}, "run_times": {"this_property": ["r²SCAN relaxation in a fixed cell, 7 runs (60 atoms, 48 k-points): from 69 s to 4.8 min (both of those: 5 steps) on 16 vCPUs, summing to 18 min.", "r²SCAN single point with band energies, 3 runs (60 atoms, 16 k-points, bands at 22 k-points): 17 to 75 s each on 16 vCPUs, summing to 2.1 min.", "Together these used 5.3 vCPU-hours."]}}